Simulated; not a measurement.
{"formula": "Sr6In2O", "space_group": "Fm-3m", "property": "electron–phonon coupling and superconductivity", "method": {"name": "An attempt at harmonic phonons and their coupling to the electrons by linear response in r²SCAN, without spin–orbit coupling", "program": "dft", "known_error": "In our tests, several metals that have been made had an imaginary phonon in PBEsol, and of the 48 that didn't, three had one in r²SCAN."}, "notes": ["The run wasn't on the structure given, but on the one to which it relaxes again in r²SCAN without moments.", "The remaining notes are on the crystal's structure and ground state.", "r²SCAN can give a metal moments that are too large, or that the real one lacks, and can choose the wrong order."], "values": {"electron_phonon_coupling_lambda": null, "superconducting_temperature_K": null}, "structure": {"cell": {"a": 10.653}, "sites": [["Sr", "24e", 0.2403, 0, 0], ["In", "8c", 0.25, 0.25, 0.25], ["O", "4a", 0, 0, 0]], "relaxed_in": "r²SCAN", "starting_structure": "a calculated one from the Alexandria database"}, "ground_state": {"method": "r²SCAN", "program": "dft", "energy_above_hull_meV_per_atom": 53, "magnetic_order": "ferromagnetic"}, "notes_on_the_results": {"notes": ["No value is given. The ground state has moments, which a run in PBEsol didn't keep, and this calculation is of the crystal without them.", "In r²SCAN it has an imaginary harmonic phonon, of 4.3i meV at Γ. The crystal may distort, or be held by its atoms' own motion, or the functional may be wrong. A mode this small can also come from too few k-points. Over the three modes of that frequency, Sr has 100% of the atoms' mean square displacement. Of the mean square motion between Sr and its nearest neighbours (O), nearly all is across the bonds."]}, "run_times": {"this_property": ["r²SCAN single point, 2 runs (9 atoms): 6 s (3×3×3 k-mesh) and 11 s (7×7×7 k-mesh) on 4 vCPUs (Intel Xeon).", "r²SCAN relaxation (9 atoms, 5×5×5 k-mesh, 4 steps): 12 s on 4 vCPUs (Intel Xeon).", "r²SCAN DFPT electron–phonon coupling with its ground state, Boltzmann resistivity and Eliashberg equations, stopped early after an imaginary phonon (9 atoms, 4×4×4 k-mesh, 2×2×2 q-mesh): 73 s on 16 vCPUs (Intel Xeon).", "Together these used 21 vCPU-minutes."]}}